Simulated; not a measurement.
{"formula": "PdSe", "space_group": "P4_2/mbc", "property": "point defect", "of": {"defect": "interstitial Cu"}, "method": {"name": "r²SCAN supercell at one k-point, searched from several starting structures in PBEsol, corrected for its size, and set against HSE06's band edges", "program": "VASP 6.6.1, with our DFT code for the band edges and the permittivity, and pydefect 0.10.1 for the correction", "known_error": "Twenty-nine levels of Ti to Cu, nearly all in tetrahedral semiconductors, were 0.2 eV from measured ones on average, but both in gaps of over 3.5 eV were 0.8 too high; formation energies were 0.5 eV off for Schottky and Frenkel pairs, nearly all in halides, and a like calculation of neutral oxygen vacancies was 0.8 eV off."}, "notes": ["Charges from +3 to −1 were calculated, in a supercell of 96 atoms whose images lie 13.7 Å apart. There, at one mean-value k-point, away from Γ, VASP relaxed 14 defect structures with PBEsol, and then, with r²SCAN, the best at each charge that the defect held. A relaxation stops, often at its first step in the second functional, once it is predicted to gain under 4 meV more in the first or 8 meV in the second, and that gain is counted. One that runs out of steps may have up to 50 meV left. The size correction (after Kumagai and Oba) uses a static permittivity of 20 to 21 by axis, from our DFT code's perturbation theory with r²SCAN. That functional gives this crystal a direct gap of only 0.50 eV, so the permittivity is a rough one, from a coarse k-mesh that avoids the points of high symmetry.", "Only its likeliest places were calculated, so a lower one may have been missed. Only the nearest neighbours are listed, so longer bonds may be left out."], "caution": "Some of these results are doubtful; see the notes after them.", "values": {"host_band_gap_eV": 0.92, "stable_charges": [1, 0], "transition_levels": [{"charges": "+1/0", "above_valence_band_eV": 0.91, "below_conduction_band_eV": 0.01, "kind": "shallow donor"}], "formation_energy_with_fermi_level_at_valence_band_top_eV": {"+1": -0.42, "0": 0.48}, "formation_energy_with_fermi_level_in_mid_gap_eV": 0.03, "growth_for_these_energies": {"favours_the_defect": "most", "chemical_potentials_from_elements_at_0_K_eV": {"Cu": -0.02}, "in_equilibrium_with": ["solid PdCu₃ from the Materials Project", "solid Cu₃Se₂ from the Materials Project"]}}, "structure": {"cell": {"a": 11.688, "c": 7.057}, "sites": [["Pd", "8g", 0.1128, 0.6128, 0.25], ["Pd", "8h", 0.0448, 0.1303, 0], ["Pd", "8h", 0.2314, 0.3578, 0], ["Se", "8g", 0.4036, 0.9036, 0.25], ["Se", "16i", 0.1103, 0.823, 0.2245]], "relaxed_in": "r²SCAN", "starting_structure": "a measured one from the Crystallography Open Database"}, "ground_state": {"method": "r²SCAN", "program": "our DFT code", "energy_above_hull_meV_per_atom": 0, "magnetic_order": "none"}, "notes_on_the_results": {"notes": ["Aligned by the mean electrostatic potential, HSE06's valence-band top lies 0.42 eV below r²SCAN's, and its conduction-band bottom 0.14 eV above r²SCAN's, whose gap is 0.35 eV with the supercell's settings. Unless it is said below, a deep level stays put while those edges move, so its depth changes by that edge's shift.", "The level (+1/0) is shallow: no deeper state of its electron was found by a search that began in PBEsol, and a hydrogen-like model with a calculated band mass of 0.36 free-electron masses binds it by roughly 0.011 eV.", "At a charge of +1, it has 4 Se at 2.35 to 2.78 Å and 4 Pd at 2.51 to 2.72 Å.", "From its element at 0 K, whatever else that would form, it costs 0.02 eV less.", "Where Cu has a partly filled d or f shell, its levels are less sure, since r²SCAN misplaces such a shell. This method can miss carriers that trap themselves on low-spin Co in its oxides, so it may miss one on Pd here, and a shallow level may in truth be deep.", "With the Fermi level at the valence-band top, the formation energy is 1.08 eV at a charge of +3. By these runs that charge is never stable, and in a larger cell the defect may not keep it.", "With the Fermi level less than 0.42 eV above the valence-band top its energy is below zero, so it would form until it had pushed the Fermi level back.", "Another form of this crystal is 1 meV per atom lower, so this one may be unstable to a distortion that this supercell can't hold.", "The remaining notes are on the crystal's structure and ground state.", "In r²SCAN, a gap as narrow as this crystal's is often half the real one, or less."]}, "run_times": {"this_property": ["Our DFT code, r²SCAN single point (48 atoms, 12 k-points): 3.4 min on 4 vCPUs (AMD EPYC 7R43).", "Our DFT code, HSE06 single point with band energies (48 atoms, 4 k-points, bands at 6 k-points): 9.0 min on 32 vCPUs (AMD EPYC).", "Our DFT code, HSE06 single point (48 atoms, 4 k-points): 3.1 min on 32 vCPUs (AMD EPYC).", "Our DFT code, r²SCAN single point with band energies (48 atoms, 36 k-points, bands at 4 k-points): 2.7 min on 4 vCPUs (Intel Xeon Platinum 8259CL).", "Our DFT code, r²SCAN DFPT permittivity and Born charges with their ground state (48 atoms, 8 k-points): 33 min on 16 vCPUs (AMD EPYC).", "Our DFT code, r²SCAN DFPT Γ-point phonons with their ground state (48 atoms, 8 k-points): 13 min on one H100 GPU.", "pydefect, finite-size charge corrections, 15 runs: 2 to 3 s each on 4 vCPUs (AMD EPYC), summing to 32 s.", "Its runs, timed or not, include those on the perfect crystal, and any on an element, but not those behind its hull of competing phases."]}}